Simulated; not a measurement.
{"formula": "Ba2GaWO6", "space_group": "R-3m", "property": "relaxed structure and formation energy", "method": {"name": "r²SCAN+U (U = 3 eV on W)", "program": "dft", "known_error": "On oxides and halides with a U in our tests, it missed measured formation enthalpies by 0.03 eV per atom and volumes by 1% on average. Its competing phases and elements may have used any of our builds. Put on one zero, their energies agreed within 0.13 meV per atom in nine of ten, but about one magnetic run in fifty ended in another state."}, "notes": ["A learned potential took the relaxation's first steps, and DFT finished it. No distortion of lower symmetry was looked for, except any that an order of spins or orbitals brings, so the crystal may be unstable against one.", "The values with spin–orbit coupling rest on a further run, with no atom moved and the spins started along c. All the others leave it out.", "The hull is built from a list of measured and predicted phases of these elements, in the same method. Most of those were relaxed by a learned potential and then loosely by DFT, which in a few left the potential's cell as it was.", "The energies of the metals with a U, and of O₂, F₂ and Cl₂, each have a shift that is fitted to measured formation enthalpies.", "A label such as Ba1 counts that element's sites, in the structure's order.", "The formation energy is relative to bcc Ba, α-Ga, W's fitted energy and O₂'s fitted energy.", "Our list of phases has no other structure of this formula, so none was compared.", "The formation energy isn't corrected for spin–orbit coupling.", "The gap in r²SCAN+U may be too narrow, but a U on Mo or W can also open a gap in a crystal that is really a metal.", "The magnetic orders were compared without spin–orbit coupling, which is strong on W, and can change which is lowest.", "r²SCAN+U can choose the wrong magnetic order, or give one to a crystal that really has none.", "A U can give moments to a compound with one d electron that really has none, as it does the metal SrVO₃, and VO₂, whose ions really pair."], "caution": "Some of these results are doubtful; see the notes after them.", "structure": {"cell": {"a": 5.806, "c": 28.214}, "sites": [["Ba", "6c", 0, 0, 0.1278], ["Ba", "6c", 0, 0, 0.2832], ["Ga", "6c", 0, 0, 0.405], ["W", "3a", 0, 0, 0], ["W", "3b", 0, 0, 0.5], ["O", "18h", 0.1534, 0.8466, 0.4565], ["O", "18h", 0.1647, 0.8353, 0.0388]], "relaxed_in": "r²SCAN+U (U = 3 eV on W)", "before_relaxation": {"source": "a calculated one from the Alexandria database", "space_group": "R-3m", "cell": {"a": 5.89, "c": 28.755}, "sites": [["Ba", "6c", 0, 0, 0.1278], ["Ba", "6c", 0, 0, 0.2826], ["Ga", "6c", 0, 0, 0.4049], ["W", "3a", 0, 0, 0], ["W", "3b", 0, 0, 0.5], ["O", "18h", 0.1538, 0.8462, 0.4565], ["O", "18h", 0.1645, 0.8355, 0.0392]]}}, "values": {"formation_energy_eV_per_atom": -2.644, "energy_above_hull_meV_per_atom": 86, "band_gap_eV": 1.26, "gap_is_direct": false, "least_direct_gap_eV": 1.3, "density_g_per_cm3": 7.55, "volume_Å3_per_atom": 13.73, "magnetic_order": "ferromagnetic", "kind_of_order_is_decided_in_this_method": true, "net_moment_μB_per_formula_unit": 1.0, "band_gap_with_spin_orbit_eV": 1.16, "dimensions_of_bonding": 3, "is_polar": false, "nearest_neighbours_Å": {"Ga–O": 1.93, "W–O": 1.97, "Ba–O": 2.74}, "neighbours": {"Ba1": "12 O (6 at 2.91, 3 at 2.94 and 3 at 3.01 Å) [BaO₁₂ anticuboctahedron]", "Ba2": "12 O (3 at 2.74, 6 at 2.92 and 3 at 3.03 Å) [BaO₁₂ cuboctahedron]", "Ga": "6 O (3 at 1.93 and 3 at 2.12 Å) [GaO₆ octahedron, angles 78 to 99°]", "W1 and W2": "6 O at 1.97 to 1.99 Å [WO₆ octahedron, angles 85 to 95°]", "O1 and O2": "1 W at 1.97 to 1.99 Å, 1 Ga at 1.93 to 2.12 Å (W–O–Ga 82 to 175°) and 4 Ba at 2.74 to 3.03 Å"}, "shortest_distances_of_other_pairs_Å": {"Ga–W": 2.68, "Ba–Ga": 3.41, "Ba–W": 3.53}, "lowest_mixture_of_other_formulas": [{"formula": "Ba2WO5", "space_group": "Pnma", "share_of_atoms": 0.4, "formation_energy_eV_per_atom": -2.924, "structure_is_from": "the Materials Project"}, {"formula": "BaGa2O4", "space_group": "Cmc2_1", "share_of_atoms": 0.35, "formation_energy_eV_per_atom": -2.539, "structure_is_by_analogy": true}, {"formula": "Ba3W2O9", "space_group": "R-3c", "share_of_atoms": 0.233, "formation_energy_eV_per_atom": -2.877, "structure_is_from": "the Materials Project"}, {"formula": "W", "share_of_atoms": 0.017}], "energy_above_that_mixture_meV_per_atom": 86}, "notes_on_the_results": {"notes": ["Through its 12 O, Ba1 shares faces with 7 Ba, 3 Ga and 4 W, and corners with 9 Ba and 3 Ga. Through its 12 O, Ba2 shares faces with 7 Ba, 4 Ga and 3 W, and corners with 9 Ba and 3 W. Through its 6 O, Ga shares faces with 7 Ba and 1 W, and corners with 3 Ba and 3 W. Through its 6 O, W1 shares faces with 8 Ba, and corners with 6 Ga. Through its 6 O, W2 shares faces with 6 Ba and 2 Ga, and corners with 6 Ba.", "The lowest calculated mixture of competing phases rests on the fitted energy of W, with which that metal's compounds are usually off by 0.1 eV for each of its atoms, and seldom by over 0.3. Alloys and other metal-rich compounds of W are left out in r²SCAN+U, and one of them might lower the mixture.", "Occupations of the d shells' natural orbitals, out of 1 for each spin, with U = 3 eV on W: W1, majority 0.97, 0.37 × 2, 0.31 × 2 and minority 0.35 × 2, 0.28 × 2, 0.23; W2, majority 0.96, 0.38 × 2, 0.32 × 2 and minority 0.37 × 2, 0.28 × 2, 0.23.", "The electrons with a U may settle in several states, and this is the lowest that a search found in this cell.", "The band gap is indirect, from a point near k = (0.4, 0.19, 0.5) to the zone-boundary point k = (0, 0.5, 1). Both edges of the gap belong to the majority spin. The least direct gap within one spin lies at the zone-boundary point k = (0.5, 0, 0.5). Here k is in the reciprocal axes of the conventional cell."]}, "run_times": {"relaxation_and_ground_state": ["The learned potential PET-MAD, first guess at the structure, which DFT may not use (20 atoms): 12 s on 4 vCPUs (AMD EPYC).", "r²SCAN+U single point, 8 runs: from 10 s (20 atoms, 25 k-points, spin-polarised, light settings) to 26 s (40 atoms, 16 k-points, spin-polarised, light settings) on 4 vCPUs (AMD EPYC), summing to 2.0 min.", "r²SCAN+U single point, 10 runs (spin-polarised): from 12 s (40 atoms, 16 k-points, light settings) to 98 s (80 atoms, 50 k-points) on 16 vCPUs (AMD EPYC), summing to 5.5 min.", "r²SCAN+U search for the lowest filling of the orbitals, 2 runs (20 atoms, 16 k-points, spin-polarised, light settings): 13 s to 2.7 min each on 4 vCPUs (AMD EPYC).", "r²SCAN+U relaxation (20 atoms, 64 k-points, spin-polarised, 7 steps): 17 s on 16 vCPUs (AMD EPYC).", "r²SCAN+U single point with band energies, 3 runs (20 atoms, 200 k-points, spin-polarised): from 13 s (bands at 11 k-points) to 21 s (bands at 40 k-points) on 16 vCPUs (AMD EPYC), summing to 54 s.", "r²SCAN+U single point with band energies (20 atoms, 25 k-points, bands at 13 k-points, spin-polarised): 20 s on 4 vCPUs (AMD EPYC).", "r²SCAN+U+SOC single point with band energies, 2 runs (20 atoms, 25 k-points): 22 s (bands at 13 k-points) and 24 s (with a search for the band edges over many further k-points) on 16 vCPUs (AMD EPYC).", "Together these used 2.4 vCPU-hours."]}}